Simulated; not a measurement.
{"formula": "Li2PaUN4", "space_group": "I-4m2", "property": "magnetic ground state among collinear orders", "method": {"name": "r²SCAN", "program": "dft", "known_error": "On compounds of Ce, Yb and the actinides in our tests, it told rightly whether a magnet has a net moment or is an antiferromagnet in 29 of 41, and gave moments to 30 of 43 that have no magnetic order. Its competing phases and elements may have used any of our builds. Put on one zero, their energies agreed within 0.13 meV per atom in nine of ten, but about one magnetic run in fifty ended in another state."}, "notes": ["The moments are spins alone, and a site's is that within a sphere whose radius is about 0.4 of its atom's shortest bond.", "A label such as N1 counts that element's sites, in the structure's order.", "The values with spin–orbit coupling rest on a further run, with no atom moved and the spins started along c. All the others leave it out. A small change in an actinide's spin doesn't show that the coupling matters little.", "Few compounds of Pa have been made, so a missing competing phase is likelier than usual.", "A partly filled 5f shell has several states in r²SCAN, and a calculation can end in one that is up to 0.1 eV per atom above the lowest, with another gap and another ranking of the magnetic orders. In our tests against measurement, r²SCAN bound U₂N₃ too strongly, by 0.12 to 0.15 eV per atom, though it had UN's formation energy right.", "The moments on uranium are the spins alone, without the orbital moment, which opposes the spin and is usually as large or larger. The real moments on uranium, and their order, may be quite different, or they may vanish.", "r²SCAN puts the filled 5f levels of uranium too high and the empty ones too low, so the real gap may be much wider than r²SCAN's.", "With spin–orbit coupling a gap in r²SCAN is usually too narrow, so it needn't be nearer the real one than the gap without."], "caution": "Some of these results are doubtful; see the notes after them.", "structure": {"cell": {"a": 4.4, "c": 11.259}, "sites": [["Li", "2a", 0, 0, 0], ["Li", "2c", 0, 0.5, 0.25], ["Pa", "2b", 0, 0, 0.5], ["U", "2d", 0, 0.5, 0.75], ["N", "4e", 0, 0, 0.2897], ["N", "4f", 0, 0.5, 0.5451]], "relaxed_in": "r²SCAN", "starting_structure": "a calculated one from the Alexandria database"}, "values": {"magnetic_order": "ferromagnetic", "kind_of_order_is_decided_in_this_method": false, "net_moment_μB_per_formula_unit": 1.0, "magnetisation_T": 0.11, "site_moments_μB": {"U": 0.92, "N1": -0.05}, "with_spin_orbit": {"sizes_of_spin_moments_μB": {"U": 0.83}, "net_spin_moment_μB_per_formula_unit": 0.92}, "without_it_on_the_same_k_points": {"sizes_of_spin_moments_μB": {"U": 0.92}, "net_spin_moment_μB_per_formula_unit": 1.0}, "list_of_orders": [{"order": "parallel spins", "energy_meV_per_magnetic_atom": 0}, {"order": "spins opposed in half of the U–U pairs at 4.40 Å and half at 6.43 Å", "energy_meV_per_magnetic_atom": 0.2}, {"order": "spins opposed in none of the U–U pairs at 4.40 Å and all at 6.43 Å", "energy_meV_per_magnetic_atom": 0.5}, {"order": "spins opposed in all of the U–U pairs at 4.40 Å and half at 6.43 Å", "energy_meV_per_magnetic_atom": 0.6}]}, "ground_state": {"method": "r²SCAN", "program": "dft", "energy_above_hull_meV_per_atom": 0}, "notes_on_the_results": {"notes": ["By their coarse meshes of k-points, the list's energies can be several meV off.", "The lowest orders that were compared lie within 1 meV per magnetic atom of each other, so in this method the crystal would order only below about 10 K, if at all, unless other pairs of spins couple more strongly.", "The magnetic order is undecided, since the lowest states are too close to rank with confidence. One of them has opposed spins and no net moment, and the values are for another. The pairs that N bridges at over 140° are U–N–U at 4.40 Å (157°).", "This is the lowest state found from five collinear starts. The list's distances and energies, per U, are from rougher runs with fewer k-points, on the structure relaxed from parallel spins. With the full k-points, and relaxed only where that promised a gain, the best other state lies 0.3 meV per U higher. The gap depends on the order: in r²SCAN and on the same k-points, another state, with opposed spins and no net moment, has a gap that is 0.32 eV wider. In the rougher runs, an opposed order at +0.6 meV per U has a gap in r²SCAN that is 0.37 eV wider than parallel spins'. The list leaves out the state without moments, which lies at +473."]}}